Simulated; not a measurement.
{"formula": "Cu2HgSnTe2Se2", "space_group": "C2", "property": "point defect", "of": {"defect": "Mg on Cu's site"}, "method": {"name": "HSE06 supercell at one k-point, with the atoms held where r²SCAN+rVV10 left them after a search in PBEsol, and corrected for its size", "program": "VASP 6.6.1, with our DFT code for the band gap and the permittivities, and pydefect 0.10.1 for the correction", "known_error": "Twenty donors' levels were 0.13 eV from measured ones on average, but the eight deeper than 0.1 eV were 0.3 off and the worst 1.2; those tests had no host whose gap r²SCAN closes."}, "notes": ["Charges from +1 to −1 were calculated, in a supercell of 48 atoms whose images lie 11.2 Å apart. There, at one mean-value k-point, away from Γ, VASP relaxed ten defect structures with PBEsol, and then, with r²SCAN+rVV10, the best at each charge that the defect held. A relaxation stops, often at its first step in the second functional, once it is predicted to gain under 4 meV more in the first or 8 meV in the second, and that gain is counted. One that runs out of steps may have up to 50 meV left. The size correction (after Kumagai and Oba) uses a static permittivity of 17 to 20 by axis, from our DFT code's perturbation theory with r²SCAN. That functional gives this crystal next to no gap, so the permittivity is a rough one, from a coarse k-mesh that avoids the points of high symmetry.", "A shallow level's depth isn't the hybrid's own, since the model takes its mass and permittivity from the study in r²SCAN.", "The remaining notes are on the crystal's structure and ground state.", "r²SCAN+rVV10 puts Cu's and Ag's filled d levels too high, so such a compound's gap is typically 0.6 to 1.1 eV too narrow, and can close."], "caution": "Some of these results are doubtful; see the notes after them.", "structure": {"cell": {"a": 13.254, "b": 6.028, "c": 6.018, "beta": 116.4}, "sites": [["Cu", "4c", 0.2499, 0, 0.2766], ["Hg", "2a", 0, 0.4976, 0], ["Sn", "2b", 0, 0.0284, 0.5], ["Te", "4c", 0.1451, 0.7609, 0.8873], ["Se", "4c", 0.14, 0.2514, 0.3918]], "relaxed_in": "r²SCAN+rVV10", "starting_structure": "a calculated one from the Open Quantum Materials Database"}, "values": {"host_band_gap_eV": 0.37, "stable_charges": [1, 0], "transition_levels": [{"charges": "+1/0", "above_valence_band_eV": 0.37, "below_conduction_band_eV": 0.0, "kind": "shallow donor"}]}, "ground_state": {"method": "r²SCAN+rVV10", "program": "our DFT code", "energy_above_hull_meV_per_atom": 23, "magnetic_order": "none"}, "notes_on_the_results": {"notes": ["VASP then ran HSE06 on two of the defect's structures and on the perfect cell, with the atoms held. Those are the states that were stable in r²SCAN or might become so, and the hybrid hasn't tested any other charge. The valence-band top is the perfect cell's highest level, moved by r²SCAN's step from its k-point to the true top, and the gap of 0.4 eV is HSE06's by our DFT code. Spin–orbit coupling is left out, and may narrow that gap by up to a few tenths of an eV.", "As the Fermi level rises through the gap, the defect's charge goes from +1 to 0. (+1/0) is shallow: no deeper state of its electron was found, and a hydrogen-like model with a calculated band mass of 0.098 free-electron masses binds it by under 0.01 eV. No negative state was found to be stable in the gap.", "Counting from the valence-band top, the study from r²SCAN+rVV10's energies, in the same gap, has (+1/0) shallow, under 0.01 eV from the conduction-band bottom by a hydrogen-like model.", "At a charge of +1, it has 2 Se at 2.55 Å and 2 Te at 2.77 Å, where Cu had 2 Se at 2.40 Å and 2 Te at 2.57 Å.", "In HSE06 some of the charge is in a band at a charge of 0, so that state is left out.", "At a charge of −1 the extra electrons spread widely from each of the search's usual starting structures that settled in PBEsol, whose conduction band lies too low. So four distorted starting structures were relaxed again at a k-point where that band lies 0.17 eV higher. The lowest structure that kept those electrons localised wasn't the best at that charge back at the usual k-point. A DX centre isn't ruled out.", "These further numbers aren't settled. A state at a charge of 0 isn't counted, since some of the charge is in a band. If it is counted, then by HSE06's own states, at +1 and 0, (+1/0) lies 0.76 eV inside the conduction band. The energy of so spread an electron depends on the cell. At its one k-point, the perfect crystal's lowest empty level lies 0.93 eV above the conduction-band bottom, and the electron gains up to 0.10 eV by exchange with itself.", "With so narrow a gap in r²SCAN the bands are far from parabolic, so the band mass is rough, and so is a shallow level's depth. Only the nearest neighbours are listed, so longer bonds may be left out.", "In r²SCAN+rVV10 the crystal's bands meet or nearly do, so its step to the valence-band top is rough."]}, "run_times": {"this_property": ["Our DFT code, r²SCAN single point, 2 runs (8 atoms): 18 s (50 k-points) and 82 s (432 k-points) on 4 vCPUs (Intel Xeon Platinum 8488C).", "Our DFT code, r²SCAN single point with band energies, 3 runs (8 atoms): from 15 s (5×5×5 k-mesh, bands at 4 k-points) to 2.2 min (200 k-points, bands at 296 k-points) on 4 vCPUs (Intel Xeon), summing to 2.8 min.", "Our DFT code, r²SCAN single point with band energies (8 atoms, 200 k-points, bands at 10 k-points): 6 s on 16 vCPUs (AMD EPYC).", "Our DFT code, HSE06 single point with band energies, 3 runs (8 atoms, 75 k-points): from 2.5 min (bands at 2 k-points) to 3.4 min (bands at 5 k-points) on 16 vCPUs (AMD EPYC), summing to 8.8 min.", "Our DFT code, HSE06 single point (8 atoms, 75 k-points): 73 s on 16 vCPUs (AMD EPYC).", "Our DFT code, r²SCAN DFPT permittivity and Born charges with their ground state (8 atoms, 42 k-points): 3.0 min on 16 vCPUs (AMD EPYC).", "Our DFT code, r²SCAN DFPT Γ-point phonons with their ground state (8 atoms, 42 k-points): 78 min on 4 vCPUs (Intel Xeon 6975P-C).", "pydefect, finite-size charge corrections, 11 runs: 2 to 3 s each on 4 vCPUs (AMD EPYC), summing to 25 s.", "Its runs, timed or not, include those on the perfect crystal, and the semilocal search for the defect's structures."]}}